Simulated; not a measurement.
{"formula": "Ca5Mg3", "space_group": "Cmmm", "property": "electric field gradients and quadrupole couplings", "method": {"name": "r²SCAN", "program": "dft", "known_error": "In our tests on 74 crystals, 83 quadrupole couplings of various elements lay typically 10% from the measured ones, and within 25% four times in five, though small ones can be far off."}, "notes": ["The gradients are for atoms at rest. Vzz is the tensor's principal value of largest size. A coupling is the size of eQVzz/h, for the isotope's tabulated quadrupole moment Q (Stone, IAEA, INDC(NDS)-0833, 2021). A site's number counts its element's sites in the structure's order."], "caution": "Some of these results are doubtful; see the notes after them.", "structure": {"cell": {"a": 8.363, "b": 11.462, "c": 5.696}, "sites": [["Ca", "2a", 0, 0, 0], ["Ca", "4e", 0.25, 0.25, 0], ["Ca", "4h", 0.2728, 0, 0.5], ["Mg", "2b", 0.5, 0, 0], ["Mg", "4j", 0, 0.2362, 0.5]], "relaxed_in": "r²SCAN", "starting_structure": "a calculated one from the Alexandria database"}, "values": {"sites": {"Ca1": {"Vzz_1e21_V_per_m2": -0.14, "asymmetry": 0.02, "isotope": "43Ca", "quadrupole_coupling_size_MHz": 0.141, "highest_NQR_line_MHz": 0.03}, "Ca2": {"Vzz_1e21_V_per_m2": 0.93, "asymmetry": 0.12, "isotope": "43Ca", "quadrupole_coupling_size_MHz": 0.921, "highest_NQR_line_MHz": 0.197}, "Ca3": {"Vzz_1e21_V_per_m2": 0.4, "asymmetry": 0.72, "isotope": "43Ca", "quadrupole_coupling_size_MHz": 0.392, "highest_NQR_line_MHz": 0.079}, "Mg1": {"Vzz_1e21_V_per_m2": -0.93, "asymmetry": 0.69, "Vzz_axis": "along a", "isotope": "25Mg", "quadrupole_coupling_size_MHz": 4.45, "highest_NQR_line_MHz": 1.24}, "Mg2": {"Vzz_1e21_V_per_m2": 0.46, "asymmetry": 0.53, "Vzz_axis": "along a", "isotope": "25Mg", "quadrupole_coupling_size_MHz": 2.19, "highest_NQR_line_MHz": 0.626}}}, "ground_state": {"method": "r²SCAN", "program": "dft", "energy_above_hull_meV_per_atom": 48, "magnetic_order": "none"}, "notes_on_the_results": {"notes": ["At Ca1, Ca2 and Ca3, a coarser mesh of k-points may change the gradient by up to a quarter, or by 0.04 × 10²¹ V/m² where it is small.", "The remaining notes are on the crystal's structure and ground state.", "Another structure of this formula, one from Alexandria in space group P4/mmm, lies 30 meV per atom below the crystal."]}, "run_times": {"this_property": ["r²SCAN single point with electric field gradients, 2 runs (8 atoms): 5 s (672 k-points) and 17 s (1,440 k-points) on 16 vCPUs."]}}